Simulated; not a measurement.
{"formula": "C5H2N2O6U", "space_group": "C2/c", "property": "electric field gradients and quadrupole couplings", "method": {"name": "r²SCAN+rVV10", "program": "dft", "known_error": "In our tests on 74 crystals, 83 quadrupole couplings of various elements lay typically 10% from the measured ones, and within 25% four times in five, though small ones can be far off."}, "notes": ["The gradients are for atoms at rest. Vzz is the tensor's principal value of largest size. A coupling is the size of eQVzz/h, for the isotope's tabulated quadrupole moment Q (Stone, IAEA, INDC(NDS)-0833, 2021). A site's number counts its element's sites in the structure's order. The gradients are calculated with harder PAW data than usual, which can change the gradients at elements other than U by about a tenth.", "Spin–orbit coupling is left out, which can move the gradients at and beside U. In our tests it moved some heavy elements' by next to nothing, and Bi's in Bi₂Se₃ by over half.", "Our tests had no ²H, and no ¹⁴N in a molecule. Where water or a CH₃, NH₃ or NH₄ group turns, a measured coupling is an average, and can be far smaller.", "The remaining notes are on the crystal's structure and ground state.", "Where empty 5f levels set the gap, that in r²SCAN+rVV10 can be far narrower than a hybrid functional's, and we haven't tested it against measurement.", "With spin–orbit coupling a gap in r²SCAN+rVV10 is usually too narrow, so it needn't be nearer the real one than the gap without."], "caution": "Some of these results are doubtful; see the notes after them.", "values": {"sites": {"U": {"Vzz_1e21_V_per_m2": 106, "asymmetry": 0.18, "Vzz_axis": "towards a neighbouring O"}, "C1": {"Vzz_1e21_V_per_m2": -3.22, "asymmetry": 0.74}, "C2": {"Vzz_1e21_V_per_m2": -2.22, "asymmetry": 0.19}, "C3": {"Vzz_1e21_V_per_m2": -1.99, "asymmetry": 0.6}, "C4": {"Vzz_1e21_V_per_m2": 4.18, "asymmetry": 0.18}, "C5": {"Vzz_1e21_V_per_m2": 4.38, "asymmetry": 0.19}, "O1": {"Vzz_1e21_V_per_m2": -0.123, "asymmetry": 0.7, "isotope": "17O", "quadrupole_coupling_size_MHz": 0.076, "highest_NQR_line_MHz": 0.021}, "O2": {"Vzz_1e21_V_per_m2": -12.3, "asymmetry": 0.81, "isotope": "17O", "quadrupole_coupling_size_MHz": 7.63, "highest_NQR_line_MHz": 2.08}, "O3": {"Vzz_1e21_V_per_m2": -11.3, "asymmetry": 0.95, "isotope": "17O", "quadrupole_coupling_size_MHz": 7.02, "highest_NQR_line_MHz": 1.87}, "O4": {"Vzz_1e21_V_per_m2": -12.0, "asymmetry": 0.82, "isotope": "17O", "quadrupole_coupling_size_MHz": 7.44, "highest_NQR_line_MHz": 2.03}, "O5": {"Vzz_1e21_V_per_m2": -11.2, "asymmetry": 0.81, "isotope": "17O", "quadrupole_coupling_size_MHz": 6.95, "highest_NQR_line_MHz": 1.9}, "O6": {"Vzz_1e21_V_per_m2": 0.22, "asymmetry": 0.86, "isotope": "17O", "quadrupole_coupling_size_MHz": 0.136, "highest_NQR_line_MHz": 0.037}, "N1": {"Vzz_1e21_V_per_m2": -2.83, "asymmetry": 0.95, "isotope": "14N", "quadrupole_coupling_size_MHz": 1.4, "highest_NQR_line_MHz": 1.38}, "N2": {"Vzz_1e21_V_per_m2": -5.77, "asymmetry": 0.24, "isotope": "14N", "quadrupole_coupling_size_MHz": 2.85, "highest_NQR_line_MHz": 2.31}, "H1": {"Vzz_1e21_V_per_m2": 2.74, "asymmetry": 0.08, "isotope": "2H", "quadrupole_coupling_size_MHz": 0.189, "highest_NQR_line_MHz": 0.146}, "H2": {"Vzz_1e21_V_per_m2": 2.8, "asymmetry": 0.16, "isotope": "2H", "quadrupole_coupling_size_MHz": 0.193, "highest_NQR_line_MHz": 0.153}}}, "structure": {"cell": {"a": 19.974, "b": 6.759, "c": 13.601, "beta": 123.8}, "sites": [["U", "8f", 0.1308, 0.0913, 0.4955], ["C", "8f", 0.0986, 0.4924, 0.1284], ["C", "8f", 0.1121, 0.387, 0.7885], ["C", "8f", 0.1204, 0.2376, 0.7266], ["C", "8f", 0.1227, 0.4038, 0.9036], ["C", "8f", 0.1343, 0.0244, 0.742], ["O", "8f", 0.0247, 0.0644, 0.4069], ["O", "8f", 0.1143, 0.4246, 0.4321], ["O", "8f", 0.1347, 0.0675, 0.3233], ["O", "8f", 0.1394, 0.2528, 0.9678], ["O", "8f", 0.1435, 0.0592, 0.1672], ["O", "8f", 0.2366, 0.1176, 0.5841], ["N", "8f", 0.0976, 0.4462, 0.2229], ["N", "8f", 0.1121, 0.3159, 0.6276], ["H", "8f", 0.0918, 0.3851, 0.0652], ["H", "8f", 0.0998, 0.3055, 0.2528]], "relaxed_in": "r²SCAN+rVV10", "starting_structure": "a measured one from the Crystallography Open Database"}, "ground_state": {"method": "r²SCAN+rVV10", "program": "dft", "energy_above_hull_meV_per_atom": 121, "magnetic_order": "none"}, "notes_on_the_results": {"notes": ["Where the asymmetry is near 1, Vzz's sign and axis say little.", "The remaining notes are on the crystal's structure and ground state.", "The ground state's band edges weren't searched for again with spin–orbit coupling, so its gap with that may be too wide."]}, "run_times": {"this_property": ["r²SCAN+rVV10 single point with electric field gradients (64 atoms, 60 k-points, 800 eV cutoff): 2.4 min on 16 vCPUs (AMD EPYC)."]}}